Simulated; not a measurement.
{"formula": "TlCeIn2Cl6", "space_group": "R3", "property": "Bader charges", "method": {"name": "r²SCAN+U (U = 1 eV on Ce), with Bader's analysis of the density", "program": "our DFT code", "known_error": "In our tests on over 100 crystals, our DFT code's and VASP's mean charges of an element differed by 0.01 e in the median, and by about 0.3 e at most, in perchlorates, where our DFT code's match a calculation with all the electrons."}, "notes": ["A Bader charge is not an oxidation state: in a salt it's usually smaller, and in an alloy it also counts how the atoms share the space.", "Our own script averages the atoms' charges, and gives any maximum of the density on a bond between two like atoms of a non-metal or metalloid to those atoms.", "The values leave out spin–orbit coupling.", "The remaining notes are on the crystal's structure and ground state.", "In our tests on UO₂, CeO₂ and CeF₃, the gap in r²SCAN+U was about 1 to 3 eV too narrow (against the measured gaps in Chen and Kaltsoyannis, J. Phys. Chem. C 126, 11426, 2022; Lukens et al., Chemical Science, 2023; and Itoh et al., Journal of Luminescence, 2009).", "r²SCAN+U can choose the wrong magnetic order, or give one to a crystal that really has none."], "caution": "The crystal's structure or ground state is in some doubt; see the notes after the results.", "structure": {"cell": {"a": 8.046, "c": 18.245}, "sites": [["Tl", "3a", 0, 0, 0], ["Ce", "3a", 0, 0, 0.4806], ["In", "3a", 0, 0, 0.2572], ["In", "3a", 0, 0, 0.771], ["Cl", "9b", 0, 0.4073, 0.218], ["Cl", "9b", 0.0754, 0.6663, 0.0447]], "relaxed_in": "r²SCAN+U (U = 1 eV on Ce)", "starting_structure": "a calculated one from the Alexandria database"}, "values": {"mean_charges_e": {"Tl": 0.77, "Ce": 2.09, "In": 0.81, "Cl": -0.75}, "mean_basin_volumes_Å3": {"Tl": 33.5, "Ce": 20.7, "In": 34.9, "Cl": 35.3}}, "ground_state": {"method": "r²SCAN+U", "program": "our DFT code", "energy_above_hull_meV_per_atom": 54, "magnetic_order": "ferromagnetic", "kind_of_order_is_decided_in_this_method": false}, "notes_on_the_results": {"notes": ["The remaining notes are on the crystal's structure and ground state.", "The crystal's relaxation moved far from the starting structure.", "The magnetic order is undecided, since the lowest states are too close to rank with confidence. The spins lie 7.7 Å or more apart and hardly couple, so they would be paramagnetic at all but the lowest temperatures."]}, "run_times": {"this_property": ["Our DFT code, r²SCAN+U single point with Bader charges (10 atoms, 128 k-points, spin-polarised): 44 s on 16 vCPUs (Intel Xeon)."]}}